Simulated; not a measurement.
{"formula": "ScCo3P2", "space_group": "C2/m", "property": "electric field gradients and quadrupole couplings", "method": {"name": "r²SCAN", "program": "dft", "known_error": "In our tests on 74 crystals, none a known magnet or with a U, 83 quadrupole couplings lay typically 10% from the measured ones, but small ones can be far off, and in four salts with nearly degenerate d orbitals Fe's Mössbauer splittings were mostly 1.6 to 3 times too large."}, "notes": ["The gradients are for atoms at rest. Vzz is the tensor's principal value of largest size. A coupling is the size of eQVzz/h, for the isotope's tabulated quadrupole moment Q (Stone, IAEA, INDC(NDS)-0833, 2021). A site's number counts its element's sites in the structure's order.", "The gradients are those of the magnetic state, whose order, uneven filling of the orbitals or slight distortion can give a site a gradient or an asymmetry that the structure's symmetry forbids. Where it makes a site's atoms differ, the largest is given. An NQR line leaves out the hyperfine field of that order, which would split it.", "The remaining notes are on the crystal's structure and ground state.", "r²SCAN puts the magnetic metals Cr, Fe and Co too low in energy beside many of their compounds, so one that has been made can seem unstable, most of all where that element is among its competing phases."], "caution": "Some of these results are doubtful; see the notes after them.", "values": {"sites": {"Sc1": {"Vzz_1e21_V_per_m2": -3.66, "asymmetry": 0.84, "Vzz_axis": "at 43° to its shortest bond (to P)", "isotope": "45Sc", "quadrupole_coupling_size_MHz": 19.5, "highest_NQR_line_MHz": 3.86}, "Sc2": {"Vzz_1e21_V_per_m2": -1.32, "asymmetry": 0.66, "Vzz_axis": "at 42° to its shortest bond (to P)", "isotope": "45Sc", "quadrupole_coupling_size_MHz": 7.04, "highest_NQR_line_MHz": 1.44}, "Co1": {"Vzz_1e21_V_per_m2": 3.53, "asymmetry": 0.2, "isotope": "59Co", "quadrupole_coupling_size_MHz": 35.9, "highest_NQR_line_MHz": 7.66}, "Co2": {"Vzz_1e21_V_per_m2": -2.06, "asymmetry": 0.37, "isotope": "59Co", "quadrupole_coupling_size_MHz": 20.9, "highest_NQR_line_MHz": 4.42}, "Co3": {"Vzz_1e21_V_per_m2": -1.35, "asymmetry": 0.36, "isotope": "59Co", "quadrupole_coupling_size_MHz": 13.7, "highest_NQR_line_MHz": 2.89}, "Co4": {"Vzz_1e21_V_per_m2": 1.62, "asymmetry": 0.03, "isotope": "59Co", "quadrupole_coupling_size_MHz": 16.4, "highest_NQR_line_MHz": 3.52}, "Co5": {"Vzz_1e21_V_per_m2": -4.22, "asymmetry": 0.1, "isotope": "59Co", "quadrupole_coupling_size_MHz": 42.9, "highest_NQR_line_MHz": 9.18}, "P1": {"Vzz_1e21_V_per_m2": 1.83, "asymmetry": 0.69}, "P2": {"Vzz_1e21_V_per_m2": 1.8, "asymmetry": 0.66}, "P3": {"Vzz_1e21_V_per_m2": 2.84, "asymmetry": 0.18}}}, "structure": {"cell": {"a": 14.491, "b": 3.542, "c": 8.845, "beta": 107.35}, "sites": [["Sc", "2a", 0, 0, 0], ["Sc", "4i", 0.1552, 0, 0.6948], ["Co", "2d", 0, 0.5, 0.5], ["Co", "4i", 0.0428, 0, 0.3311], ["Co", "4i", 0.2175, 0, 0.3928], ["Co", "4i", 0.3216, 0, 0.0362], ["Co", "4i", 0.3776, 0, 0.7934], ["P", "4i", 0.1979, 0, 0.1325], ["P", "4i", 0.3608, 0, 0.5437], ["P", "4i", 0.4616, 0, 0.2185]], "relaxed_in": "r²SCAN", "starting_structure": "a calculated one from the Alexandria database"}, "ground_state": {"method": "r²SCAN", "program": "dft", "energy_above_hull_meV_per_atom": 22, "magnetic_order": "ferrimagnetic", "kind_of_order_is_decided_in_this_method": false}, "notes_on_the_results": {"notes": ["At Co1, Co2, Co3, Co4, Co5, P1, P2 and P3, a coarser mesh of k-points may change the gradient by up to a quarter, or by 0.04 × 10²¹ V/m² where it is small.", "Where the asymmetry is near 1, Vzz's sign and axis say little.", "The remaining notes are on the crystal's structure and ground state.", "The magnetic order is undecided, since the lowest states are too close to rank with confidence. DFT often gives a metal weak moments that the real one lacks, so this one's may not be real."]}, "run_times": {"this_property": ["r²SCAN single point with electric field gradients, 2 runs (18 atoms, spin-polarised): 2.9 min (480 k-points) and 5.3 min (972 k-points) on 16 vCPUs (AMD EPYC)."]}}